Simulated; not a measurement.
{"formula": "AgBr", "space_group": "Fm-3m", "property": "a calculation that gave no result", "of": "the paramagnet's gap, local moments and mass enhancement, from its d electrons' repulsion", "method": {"name": "DFT+DMFT, starting from the crystal as relaxed in r²SCAN", "program": "Quantum ESPRESSO 7.5", "settings": {"double_counting": "following", "bands": "pbesol", "kelvin": 600, "anion_u": true}, "in_general": "Dynamical mean-field theory solves open d shells' density–density repulsion by quantum Monte Carlo, without magnetic order, spin–orbit coupling or correlations between atoms. It starts from DFT, with a fixed U lowering anions' p levels. U is from linear response (±0.5 eV), and J 70% of the atom's. Gaps are mostly within 1 eV of measurement (Fe₂O₃'s is nearly doubled), γ within about threefold. Some Mott insulators stay metallic. This calculation starts from PBEsol's bands. In our tests its gaps on r²SCAN's and PBEsol's bands differed by up to about 0.8 eV, either way. On r²SCAN's its γ was lower in 9 of 10 metals, typically by 15%, and so further below measurement in 8. On r²SCAN's bands over a third of the high-spin oxides of Mn, Fe and Co didn't settle, and so got no values. On PBEsol's, the fluoride MnF₂'s gap is 2 to 4 eV too narrow. Quantum ESPRESSO gives the bands and U. TRIQS gives the orbitals and lattice sums, and w2dynamics the Monte Carlo, which TRIQS repeats. Our own scripts run the loop, fit the self-energy, and derive gaps, masses and γ."}, "notes": ["Its times may leave out other runs that it had begun."], "structure": {"cell": {"a": 5.785}, "sites": [["Ag", "4a", 0, 0, 0], ["Br", "4b", 0.5, 0.5, 0.5]], "relaxed_in": "r²SCAN", "starting_structure": "a measured one from the Crystallography Open Database"}, "notes_on_the_results": {"notes": ["In PBEsol without spin, the d shell of Ag has under 0.25 states in the nearest 1.5 eV of the filled bands or of the empty ones. That is this method's cut-off, so it finds no open shell to correlate."]}, "run_times": {"this_calculation": ["Quantum ESPRESSO, PBEsol ground state with its orbital projections (2 atoms): 4 s on 16 vCPUs (AMD EPYC)."]}}